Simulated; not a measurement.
{"formula": "CrRh4CuGa2", "space_group": "P4/mmm", "property": "Bader charges", "method": {"name": "r²SCAN, with Bader's analysis of the density", "program": "our DFT code", "known_error": "In our tests on over 100 crystals, our DFT code's and VASP's mean charges of an element differed by 0.01 e in the median, and by about 0.3 e at most, in perchlorates, where our DFT code's match a calculation with all the electrons."}, "notes": ["A Bader charge is not an oxidation state: in a salt it's usually smaller, and in an alloy it also counts how the atoms share the space.", "Our own script averages the atoms' charges, and gives any maximum of the density on a bond between two like atoms of a non-metal or metalloid to those atoms.", "Electrons between the atoms, as in an electride, count as an atom's unless the density has a maximum there.", "The remaining notes are on the crystal's structure and ground state.", "r²SCAN can give a metal moments that are too large, or that the real one lacks, and can choose the wrong order."], "values": {"mean_charges_e": {"Cr": 1.02, "Rh": -0.6, "Cu": 0.2, "Ga": 0.58}, "mean_basin_volumes_Å3": {"Cr": 9.5, "Rh": 16.1, "Cu": 10.5, "Ga": 10.9}}, "structure": {"cell": {"a": 4.205, "c": 6.003}, "sites": [["Cr", "1a", 0, 0, 0], ["Rh", "4i", 0, 0.5, 0.2491], ["Cu", "1d", 0.5, 0.5, 0.5], ["Ga", "1b", 0, 0, 0.5], ["Ga", "1c", 0.5, 0.5, 0]], "relaxed_in": "r²SCAN", "starting_structure": "a calculated one from the Open Quantum Materials Database"}, "ground_state": {"method": "r²SCAN", "program": "our DFT code", "energy_above_hull_meV_per_atom": 0, "magnetic_order": "antiferromagnetic"}, "run_times": {"this_property": ["Our DFT code, r²SCAN single point with Bader charges (16 atoms, 400 k-points, spin-polarised): 41 s on 16 vCPUs (AMD EPYC)."]}}